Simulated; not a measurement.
{"formula": "GaN", "space_group": "P6_3mc", "property": "point defect", "of": {"defect": "Ti on Ga's site"}, "method": {"name": "r²SCAN supercell at one k-point, searched from several starting structures in PBEsol, corrected for its size, and set against HSE06's band edges, with the energies of the states that are stable or nearly so from a larger supercell of 140 atoms", "program": "VASP 6.6.1, with our DFT code for the band edges and the permittivity, and pydefect 0.10.1 for the correction", "known_error": "Twenty-nine levels of Ti to Cu, nearly all in tetrahedral semiconductors, were 0.2 eV from measured ones on average, but both in gaps of over 3.5 eV were 0.8 too high; formation energies were 0.5 eV off for Schottky and Frenkel pairs, nearly all in halides, and a like calculation of neutral oxygen vacancies was 0.8 eV off; those tests had no larger supercell. This method failed a later check on 3d metals on a host atom's site, though it would have passed without the cases in Ge. It missed 8 of 35 measured levels, and we allowed at most a fifth. With each missed one put at a band edge, it was off by 19% of the gap on average, and a guess of mid-gap by 23%. That leaves out 10 more, which it hadn't been run for. Of the 19 in hosts other than Ge it missed 1, and was off by 10%, against that guess's 24%."}, "notes": ["Charges from +1 to −1 were calculated, in a supercell of 72 atoms whose images lie 9.5 Å apart. There, at one mean-value k-point, away from Γ, VASP relaxed ten defect structures with PBEsol, and then, with r²SCAN, the best at each charge that the defect held. A relaxation stops, often at its first step in the second functional, once it is predicted to gain under 4 meV more in the first or 8 meV in the second, and that gain is counted. One that runs out of steps may have up to 50 meV left. The size correction (after Kumagai and Oba) uses a static permittivity of 9.6 to 10.6 by axis.", "The remaining notes are on the crystal's structure and ground state.", "The gap in r²SCAN is typically 20 to 30% too narrow, by our tests."], "caution": "Some of these results are doubtful; see the notes after them.", "values": {"host_band_gap_eV": 3.2, "stable_charges": [1, 0], "further_charges_may_be_stable": true, "transition_levels": [{"charges": "+1/0", "above_valence_band_eV": 2.91, "below_conduction_band_eV": 0.29, "kind": "electron localised at the defect"}], "formation_energy_with_fermi_level_at_valence_band_top_eV": {"+1": -1.13, "0": 1.78}, "formation_energy_with_fermi_level_in_mid_gap_eV": 0.47, "growth_for_these_energies": {"favours_the_defect": "most", "chemical_potentials_from_elements_at_0_K_eV": {"Ti": -2.58, "Ga": 0.0}, "in_equilibrium_with": ["solid TiN from the Materials Project"]}, "unpaired_electrons": {"+1": 0, "0": 1}, "capture_of_a_carrier": {"charge_before": 0, "captures": "hole", "zero_phonon_line_eV": 2.91, "relaxation_energy_eV": 0.56, "mean_phonon_energy_meV": 79, "huang_rhys_factor": 7.1, "classical_barrier_to_nonradiative_capture_eV": 2.46, "emission_peak_if_radiative_eV": 2.35, "emission_width_at_300_K_eV": 0.52}}, "structure": {"cell": {"a": 3.183, "c": 5.183}, "sites": [["Ga", "2b", "1/3", "2/3", 0], ["N", "2b", "1/3", "2/3", 0.3768]], "relaxed_in": "r²SCAN", "starting_structure": "a calculated one from the Materials Project"}, "ground_state": {"method": "r²SCAN", "program": "our DFT code", "energy_above_hull_meV_per_atom": 0, "magnetic_order": "none"}, "notes_on_the_results": {"notes": ["Aligned by the mean electrostatic potential, HSE06's valence-band top lies 0.56 eV below r²SCAN's, and its conduction-band bottom 0.30 eV above r²SCAN's, whose gap is 2.34 eV with the supercell's settings. Unless it is said below, a deep level stays put while those edges move, so its depth changes by that edge's shift.", "With r²SCAN, VASP also relaxed the states that are stable or nearly so in a larger supercell, of 140 atoms whose images lie 12.2 Å apart, and corrected them likewise. That changed their energies by +0.06 eV at +1, +0.08 eV at 0 and +0.11 eV at 0 with the electron trapped. The results include those changes, while the structures, the relaxation that follows a capture and any other state's energy are the first cell's. Counting from the valence-band top, the first cell alone gave (+1/0) at 2.86 eV.", "At the level (+1/0) the electron is localised on a single Ti (one with 4 N neighbours). Its energy is taken from the orbital that it fills, in the distorted cell with that orbital empty, since r²SCAN would spread it out, and moves with the conduction-band bottom from r²SCAN to HSE06. It isn't known whether the defect can turn negative, since no starting structure put a second electron into the first one's distortion.", "At a charge of +1, it has 4 N at 1.94 Å, where Ga had 4 N at 1.95 Å. At a charge of 0 the defect has the localised electron. 85% of its orbital is on one Ti. The Ti's 4 bonds to N, of 1.94 Å, lengthen by between 0.03 and 0.09 Å.", "At a charge of 0 the defect can capture a hole from the valence-band top, which frees 2.91 eV. The atoms then move, by 1.0 amu^½ Å in mass-weighted distance, and give 0.56 eV to phonons, so the emission peaks at 2.35 eV. Of that relaxation, 0.18 eV is the correction for the cell's size, mostly for the ions' polarisation beyond it. The motion and its forces are only those within the cell. By the forces that set off that motion, the phonons' mean energy is 79 meV, and so the Huang–Rhys factor is 7.1. That makes the band 0.50 eV wide at half its height in the cold, and 0.52 eV at 300 K. The two states' parabolas cross 2.5 eV up, which is the classical barrier to capture without light. Any error in HSE06's gap passes into these energies. Stiff modes rule the phonons' mean energy, so the Huang–Rhys factor is a lower bound. This isn't the light of a transition within Ti's own d or f shells, which wasn't calculated. In our tests in GaN, this method's emission peaks were 0.15 to 0.9 eV too low.", "Where Ti has a partly filled d or f shell, its levels are less sure, since r²SCAN misplaces such a shell. At a charge of −1 the extra electrons spread widely from each of the search's usual starting structures that settled in PBEsol, whose conduction band lies too low. So three distorted starting structures were relaxed again at a k-point where that band lies 1.28 eV higher. None gave a settled structure with those electrons localised in the gap. A DX centre isn't ruled out.", "N₂ is taken as no richer than at 1000 K and 1 bar, and all else is at 0 K. With the Fermi level less than 1.13 eV above the valence-band top its energy is below zero, so it would form until it had pushed the Fermi level back.", "Only the nearest neighbours are listed, so longer bonds may be left out. HSE06 often makes so wide a gap too narrow, by a few tenths of an eV or, in the widest, by over 2 eV, so levels may lie further from one edge or both than is given, and one just inside the true gap may be missed. The edges' error also passes into the formation energies of charged states, and of those with a shallow or localised carrier.", "The functionals r²SCAN, HSE06 and DD-RSH-CAM agree that this defect can turn positive (a donor level), and that it is stable at a charge of +1 and 0. A level counts here however deep it is, and needn't dope the crystal. Further charges may be stable in each. The one level that can be compared is (+1/0): r²SCAN, HSE06 and DD-RSH-CAM put it 91%, 93% and 85% of the way up their gaps, and differ by 8% of the gap. These results aren't independent: each hybrid starts from r²SCAN's structures and spins and tries no other charge, and r²SCAN takes HSE06's band edges.", "Across a series of dopants on Ga's site in this crystal, r²SCAN, HSE06 and DD-RSH-CAM mostly agree on the trend of the levels that all three give as values. Among 13 dopants, 24 pairs of those levels have the same charges and lie at least 5% of the gap apart in some functional, and all three put 23 of these pairs in the same order. That leaves out any level that one of them doesn't settle, on which they may agree less. On whether a dopant can turn positive, negative, both or neither anywhere in the gap, they agree for 11 of the 13 whose stable charges all three give."]}, "run_times": {"this_property": ["Our DFT code, r²SCAN single point (4 atoms, 245 k-points): 5 s on 4 vCPUs (AMD EPYC).", "Our DFT code, HSE06 single point (4 atoms, 245 k-points): 9 s on 16 vCPUs (AMD EPYC).", "Our DFT code, r²SCAN single point with band energies (4 atoms, 486 k-points, bands at 4 k-points): 3 s on 4 vCPUs (AMD EPYC).", "Our DFT code, r²SCAN DFPT Γ-point phonons, permittivity and Born charges with their ground state (4 atoms, 486 k-points, further k-points of its own for the field's response): 17 s on 4 vCPUs (AMD EPYC).", "pydefect, finite-size charge corrections, 16 runs: 2 to 3 s each on 4 vCPUs (AMD EPYC), summing to 38 s.", "Its runs, timed or not, include those on the perfect crystal, and any on an element, but not those behind its hull of competing phases."]}}